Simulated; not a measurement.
{"formula": "MgNiAs", "space_group": "Pnma", "property": "orbital make-up of the electronic states", "method": {"name": "r²SCAN, with Löwdin's projections of the states", "program": "our DFT code", "known_error": "In our tests on 61 crystals, our DFT code and VASP agreed within 0.05 eV on a centre and 1 point on a share nine times in ten, but another choice of orbitals often changes a share by 10 to 60% of itself, and typically moves a centre by 0.1 eV, or by 0.3 for an early metal's d and 0.7 for a metal's p."}, "notes": ["Our DFT code projects the states on free atoms' orbitals, made orthogonal by Löwdin's method, and our own script averages over energy, so counts and shares are approximate.", "A shell's centre is the mean energy of the middle 80% of its filled states, over all its element's atoms, and its marks are the means around their 10% and 90% points. Its count includes its share of the bonds, so a formally empty shell has one too.", "Energies are from the Fermi level, and states are counted down to −12 eV, or −17 for As 4s and As 4p. A shell may have gaps between its marks, so its centre is a mean and needn't be a level. Weight in a distant band can pull a mark far out, and the centre too.", "Densities of states are of both spins, and are converged to about 5%, except beside narrow peaks and in dips. Those at the Fermi level are averaged over about 0.1 eV, so beside a steep edge they take in its tail.", "The rest of the states lies in shells that aren't named, such as most elements' outer s, or in no orbital, as between the atoms. Most metals' empty p shells aren't projected on, so their neighbours' counts and shares take in part of that weight."], "caution": "The crystal's structure or ground state is in some doubt; see the notes after the results.", "values": {"filled_shells": {"Ni 3d": {"electrons_per_atom": 9.0, "centre_eV": -2.08, "lower_mark_eV": -4.0, "upper_mark_eV": -0.8}, "As 4s": {"electrons_per_atom": 1.7, "centre_eV": -12.2, "lower_mark_eV": -13.1, "upper_mark_eV": -7.9}, "As 4p": {"electrons_per_atom": 4.4, "centre_eV": -4.45, "lower_mark_eV": -6.6, "upper_mark_eV": -1.2}}, "states_at_the_fermi_level_per_eV_per_atom": 0.46, "mean_states_per_eV_per_atom_in_ranges_from_the_fermi_level": {"−1.5 to 0 eV": 0.63, "−0.3 to 0 eV": 0.52, "0 to 0.3 eV": 0.45, "0 to 1.5 eV": 0.22}, "shares_at_the_fermi_level_percent": {"Ni 3d": 52, "As 4p": 36, "As 4s": 3, "the rest": 9}, "states_at_the_fermi_level_per_eV_per_atom_of_its_element": {"Ni 3d": 0.71, "As 4s": 0.036, "As 4p": 0.49}}, "structure": {"cell": {"a": 6.459, "b": 3.987, "c": 6.967}, "sites": [["Mg", "4c", 0.006, 0.25, 0.1909], ["Ni", "4c", 0.1537, 0.25, 0.5652], ["As", "4c", 0.281, 0.25, 0.8896]], "relaxed_in": "r²SCAN", "starting_structure": "a calculated one from the Alexandria database"}, "ground_state": {"method": "r²SCAN", "program": "our DFT code", "energy_above_hull_meV_per_atom": 27, "magnetic_order": "none"}, "notes_on_the_results": {"notes": ["Within 1.5 eV of the Fermi level the density of states, per eV and atom and averaged over about 0.1 eV, is highest (0.97) at −1.25 eV. It stays above half of that from −2.78 to −0.93 eV, which reaches beyond those 1.5 eV. Within 1.5 eV of the Fermi level it is lowest (0.006) at +1.45 eV.", "The remaining notes are on the crystal's structure and ground state.", "Another structure of this formula, one from OQMD in space group P4/nmm, lies 16 meV per atom below the crystal."]}, "run_times": {"this_property": ["Our DFT code, r²SCAN single point with density of states (12 atoms, 270 k-points, 1,700-point k-mesh for the density of states): 47 s on 16 vCPUs (Intel Xeon)."]}}